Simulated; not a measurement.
{"material": "amorphous Ga₃₉Sn₃₂In₂₉ oxide", "nominal_atomic_percent": {"Ga": 14.66, "In": 10.9, "O": 62.41, "Sn": 12.03}, "how_its_cells_were_made": "The learned potential PET-MAD-S 1.6 cooled 6 melts of about 102 atoms (starting temperature 3300 to 3500 K) at 72 to 77 K/ps, with its pressure corrected to DFT's, to 45% of their starting temperature, and then to 300 K in a few ps. VASP, in r²SCAN+rVV10 without spin, then relaxed each glass's atoms and volume at 0 K. Springs kept the hot anions from pairing. So fast a quench leaves more disorder than a real glass has, and the composition may really crystallise or unmix.", "cell": "Number 3 of 6. One cell's values scatter about the glass's.", "atoms_in_the_cell": {"Ga": 15, "In": 11, "O": 63, "Sn": 12}, "structure": {"method": "A learned potential's quench, last relaxed in r²SCAN+rVV10 by our DFT code.", "cubic_cell_side_angstrom": 10.858, "positions_angstrom": {"Ga": [[5.85, 7.28, 9.01], [7.4, 8.87, 2.55], [5.94, 4.25, 7.97], [10.13, 7.15, 1.75], [1.11, 6.69, 5.49], [2.46, 4.32, 4.35], [5.34, 0.28, 4.84], [3.93, 6.08, 6.59], [2.57, 6.49, 1.93], [9.04, 7.29, 4.6], [9.63, 9.91, 0.37], [9.49, 10.73, 8.1], [8.57, 1.78, 10.05], [2.8, 9.3, 9.3], [2.17, 0.81, 4.36]], "In": [[9.03, 5.08, 6.94], [0.01, 9.92, 5.28], [7.65, 1.84, 6.49], [3.55, 8.15, 4.4], [1.2, 1.9, 9.61], [5.29, 3.59, 4.51], [10.23, 1.49, 2.15], [10.68, 2.4, 5.45], [2.87, 2.45, 1.77], [3.19, 4.76, 10.11], [6.48, 8.15, 5.81]], "O": [[3.1, 2.56, 10.5], [3.78, 4.42, 5.71], [0.17, 6.34, 7.19], [2.37, 6.21, 3.75], [6.23, 3.3, 6.4], [6.33, 10.26, 1.95], [3.78, 1.07, 5.41], [9.44, 0.89, 6.42], [7.74, 4.17, 8.43], [8.69, 0.6, 0.78], [1.97, 0.1, 8.88], [7.71, 4.76, 1.17], [10.34, 3.83, 2.48], [10.61, 0.7, 3.99], [9.39, 3.46, 10.44], [6.08, 1.65, 3.88], [10.16, 1.09, 9.33], [7.73, 0.7, 8.53], [1.03, 7.69, 1.73], [3.04, 9.92, 0.29], [3.95, 9.82, 7.75], [1.06, 4.18, 9.61], [0.84, 2.29, 0.87], [9.03, 6.47, 8.71], [6.47, 0.07, 6.3], [10.04, 6.01, 0.31], [10.15, 9.26, 7.13], [2.91, 5.47, 8.14], [4.17, 5.84, 0.92], [1.56, 2.62, 4.23], [6.6, 8.61, 7.91], [7.95, 8.77, 4.28], [6.7, 6.36, 10.34], [8.97, 8.6, 1.56], [10.75, 7.85, 4.72], [3.54, 8.28, 2.2], [5.09, 3.92, 9.55], [2.62, 7.44, 6.19], [1.93, 4.94, 1.11], [0.25, 10.46, 1.28], [1.89, 9.56, 4.07], [9.47, 9.28, 9.55], [5.22, 9.39, 4.48], [6.15, 7.76, 1.79], [5.49, 6.03, 7.71], [2.67, 0.58, 2.6], [4.48, 8.12, 9.93], [8.29, 2.29, 2.68], [5.55, 10.65, 10.24], [6.93, 2.24, 10.78], [1.36, 0.49, 6.07], [8.05, 6.61, 5.92], [1.44, 8.06, 9.37], [4.84, 1.44, 8.22], [5.02, 6.85, 5.21], [1.08, 4.82, 5.52], [4.9, 1.83, 1.34], [8.87, 3.7, 5.08], [2.12, 2.59, 7.72], [6.5, 4.88, 3.34], [10.38, 3.51, 7.28], [3.73, 3.76, 3.09], [9.15, 6.27, 3.08]], "Sn": [[5.01, 1.95, 10.18], [2.99, 0.81, 7.29], [1.89, 9.61, 1.98], [8.36, 5.2, 10.12], [4.88, 9.19, 0.76], [10.54, 7.81, 8.54], [0.14, 4.23, 0.61], [1.27, 4.46, 7.58], [5.88, 10.48, 8.23], [6.04, 5.79, 1.47], [6.76, 1.38, 1.85], [8.49, 4.27, 3.12]]}}, "density": {"method": "The volume that VASP's r²SCAN+rVV10 gave after the learned potential's quench.", "known_error": "It was 4% from the measured density (root mean square) in 45 oxide glasses and dense films.", "g_per_cm3": 6.15}, "thermal_conductivity": {"method": "Calculated by the harmonic theory of Allen and Feldman, in r²SCAN+rVV10 without spin, by our plane-wave PAW DFT code. That relaxed the cell's atoms again at its volume, to 0.003 eV/Å, and found its force constants by perturbation theory, at 500 eV and Γ. They were interpolated to 4×4×4 wavevectors, with the long-ranged forces of the Born charges. A mode's diffusivity sums its couplings to the others by the heat flux, and we gave that sum's delta function a Gaussian's standard deviation of 1.1 meV, which is four spacings of the lower half of the modes. The modes have Bose–Einstein statistics, and the structure is frozen at every temperature. Anharmonicity, the long free paths of sound waves, any electrons' heat and a film's interfaces are left out.", "known_error": "It usually reads low, and it failed its check on films. For about 55 bulk oxide glasses at room temperature, it gave a median 0.8 of the measured value, and 0.65 to 1.1 for eight in ten. About a quarter of those were measured as diffusivities, which we multiplied by our own heat capacities. For 19 oxide and nitride films the median was 0.8 too, but that range was 0.5 to 1.6, and it predicted the changes between one laboratory's films no better than assuming none. In–Zn and In–Ga–Zn oxides read 0.45 to 0.75, and no oxide of Hf or Zr could be checked. Other temperatures are nearly unchecked, and the cold values can be much lower still, as Si₃N₄'s was at 100 K.", "at_300_k_w_per_m_k": 0.788, "along_x_y_and_z_at_300_k_w_per_m_k": [0.79, 0.785, 0.79], "by_temperature_w_per_m_k": {"100 K": 0.427, "150 K": 0.569, "200 K": 0.669, "250 K": 0.739, "300 K": 0.788, "400 K": 0.849, "500 K": 0.883, "600 K": 0.903}}, "dielectric_response": {"method": "Perturbation theory in r²SCAN+rVV10 by our DFT code, on a shifted 2×2×2 mesh, with the ions' part from the harmonic modes at Γ. One soft mode can dominate that part in a cell.", "known_error": "These weren't themselves checked against measurements. In 356 oxide cells both constants were a median 2% above those of a method in VASP, whose static constant erred by about 25% against measured oxides. That one was 1.6 to 1.8 times too high for five of nine films with much La or Zr, and only 0.4 to 0.6 of the four highest measured constants, those of Nb₂O₅, SrTa₂O₆, LaLuO₃ and a bismuth borate.", "electronic_dielectric_constant": 4.03, "static_dielectric_constant": 12.2, "mean_born_charges_e": {"Ga": 2.96, "In": 3.31, "O": -2.05, "Sn": 4.01}}, "run_times": ["r²SCAN+rVV10 relaxation, perturbation theory with a field and Allen–Feldman sums in our DFT code (101 atoms): 747 s on 16 vCPUs (AMD EPYC)."]}